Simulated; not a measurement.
{"formula": "CsRb3K2F6", "space_group": "C2/m", "property": "electric field gradients and quadrupole couplings", "method": {"name": "r²SCAN", "program": "dft", "known_error": "In our tests on 74 crystals, 83 quadrupole couplings of various elements lay typically 10% from the measured ones, and within 25% four times in five, though small ones can be far off."}, "notes": ["The gradients are for atoms at rest. Vzz is the tensor's principal value of largest size. A coupling is the size of eQVzz/h, for the isotope's tabulated quadrupole moment Q (Stone, IAEA, INDC(NDS)-0833, 2021). A site's number counts its element's sites in the structure's order.", "The remaining notes are on the crystal's structure and ground state.", "The gap of a halide in r²SCAN is typically 25 to 35% too narrow, by our tests."], "values": {"sites": {"Cs": {"Vzz_1e21_V_per_m2": 5.31, "asymmetry": 0.02, "isotope": "133Cs", "quadrupole_coupling_size_MHz": 0.44, "highest_NQR_line_MHz": 0.094}, "Rb1": {"Vzz_1e21_V_per_m2": -4.55, "asymmetry": 0.77, "isotope": "87Rb", "quadrupole_coupling_size_MHz": 14.7, "highest_NQR_line_MHz": 8.04}, "Rb2": {"Vzz_1e21_V_per_m2": -2.5, "asymmetry": 0.77, "isotope": "87Rb", "quadrupole_coupling_size_MHz": 8.08, "highest_NQR_line_MHz": 4.42}, "K": {"Vzz_1e21_V_per_m2": -0.106, "asymmetry": 0.12, "Vzz_axis": "at 51° to its shortest bond (to F)", "isotope": "39K", "quadrupole_coupling_size_MHz": 0.155, "highest_NQR_line_MHz": 0.078}, "F1": {"Vzz_1e21_V_per_m2": -0.99, "asymmetry": 0.25}, "F2": {"Vzz_1e21_V_per_m2": -0.98, "asymmetry": 0.14}}}, "structure": {"cell": {"a": 6.87, "b": 11.885, "c": 6.86, "beta": 109.59}, "sites": [["Cs", "2a", 0, 0, 0], ["Rb", "2d", 0, 0.5, 0.5], ["Rb", "4h", 0, 0.1644, 0.5], ["K", "4g", 0, 0.333, 0], ["F", "4i", 0.2729, 0, 0.7555], ["F", "8j", 0.2406, 0.3226, 0.7547]], "relaxed_in": "r²SCAN", "starting_structure": "a calculated one from the Alexandria database"}, "ground_state": {"method": "r²SCAN", "program": "dft", "energy_above_hull_meV_per_atom": 15, "magnetic_order": "none"}, "run_times": {"this_property": ["r²SCAN single point with electric field gradients (12 atoms, 160 k-points): 32 s on 4 vCPUs (Intel Xeon)."]}}